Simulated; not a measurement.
{"formula": "Sr2Mn3As2O2", "space_group": "I4/mmm", "property": "magnetic ground state among collinear orders", "method": {"name": "r²SCAN", "program": "dft", "known_error": "On metals of V to Ni other than oxides and halides in our tests, it told rightly whether a magnet has a net moment or is an antiferromagnet in 82 of 96, made strong magnets' net moments 14% too large on average, and gave moments to 13 of 22 that have no magnetic order. Its competing phases and elements may have used one too. Put on one zero, their energies agreed within 0.13 meV per atom in nine of ten, but about one magnetic run in fifty ended in another state."}, "notes": ["The moments are spins alone, and a site's is that within a sphere whose radius is about 0.4 of its atom's shortest bond.", "A label such as Mn1 counts that element's sites, in the structure's order.", "r²SCAN can give a metal moments that are too large, or that the real one lacks, and can choose the wrong order.", "r²SCAN's large moments on Mn made several metals' volumes over 5% too large in our tests."], "caution": "Some of these results are doubtful; see the notes after them.", "values": {"magnetic_order": "antiferromagnetic", "kind_of_order_is_decided_in_this_method": true, "net_moment_μB_per_formula_unit": 0.0, "site_moments_μB": {"Mn1": [3.85, -3.85], "Mn2": [3.87, -3.87], "O": [0.07, -0.07]}, "list_of_orders": [{"order": "the ground state's order (spins opposed in all of the Mn2–Mn2 pairs at 2.91 Å, none of the Mn1–Mn1 pairs at 4.12 Å and half of the Mn1–Mn2 pairs at 5.19 Å)", "energy_meV_per_magnetic_atom": -286}, {"order": "spins opposed in half of the Mn2–Mn2 pairs at 2.91 Å, all of the Mn1–Mn1 pairs at 4.12 Å and half of the Mn1–Mn2 pairs at 5.19 Å", "energy_meV_per_magnetic_atom": -180}, {"order": "spins opposed in half of the Mn2–Mn2 pairs at 2.91 Å, half of the Mn1–Mn1 pairs at 4.12 Å and 3/4 of the Mn1–Mn2 pairs at 5.19 Å", "energy_meV_per_magnetic_atom": -180}, {"order": "parallel spins", "energy_meV_per_magnetic_atom": 0}]}, "structure": {"cell": {"a": 4.113, "c": 18.816}, "sites": [["Sr", "4e", 0, 0, 0.4129], ["Mn", "2a", 0, 0, 0], ["Mn", "4d", 0, 0.5, 0.25], ["As", "4e", 0, 0, 0.1699], ["O", "4c", 0, 0.5, 0]], "relaxed_in": "r²SCAN", "starting_structure": "a calculated one from the Materials Project"}, "measured": ["The measured magnetic order is antiferromagnetic, in a G-type pattern in the Mn₂As₂ layers, at 4 K, by neutron diffraction (quoted by Jiang et al., arXiv:1508.01371, 2015).", "The measured ordered moment of its Mn atoms is 3.4 μB, for Mn in the Mn₂As₂ layers, at 4 K, by neutron diffraction (quoted by Jiang et al., arXiv:1508.01371, 2015).", "A real order can be non-collinear, or repeat over a longer distance than any of the few arrangements that are calculated.", "An ordered moment that is measured by neutrons includes the orbital part, and in an antiferromagnet is lowered by zero-point fluctuations of the spins, while a calculated one is the spin within a sphere."], "ground_state": {"method": "r²SCAN", "program": "dft", "energy_above_hull_meV_per_atom": 0}, "notes_on_the_results": {"notes": ["By their coarse meshes of k-points, the list's energies can be several meV off.", "Spins are opposed in all of the Mn2–Mn2 pairs at 2.91 Å and in none of the Mn1–Mn1 pairs at 4.11 Å. The spins form alternating (100) layers, 2.1 Å apart. The pairs that O bridges at over 140° are Mn–O–Mn at 4.11 Å (180°), all parallel.", "This is the lowest state found from seven collinear starts. The list's distances and energies, per Mn, are from rougher runs with fewer k-points, on the structure relaxed from parallel spins. With the two compared states relaxed and with the full k-points, this state lies 306 meV per Mn below parallel spins. The list leaves out further states, from −154 up.", "In its magnetic order, a distortion strains the crystal by up to 0.2%, which is averaged out in the structure that is given."]}}